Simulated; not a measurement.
{"material": "amorphous Si₇₂H₂₈ at 2.238 g/cm³", "family": "covalent amorphous films", "design": {"base": "Si", "second": "H", "second_percent": 28, "third": null, "third_percent": 0, "fourth": null, "fourth_percent": 0, "packing": 102}, "nominal_atomic_percent": {"H": 28.0, "Si": 72.0}, "method": "One cell of this glass, which learned potentials quenched from the melt and DFT then relaxed. One cell's values scatter about the glass's. Springs hindered gas molecules from forming while it was hot, and where there is Si they also hinder any O from bonding to C or H. The density is an input. So fast a quench leaves far more dangling bonds than a real film has, and the composition may really crystallise or unmix. VASP then calculated the cells in r²SCAN+rVV10 at one k-point, without spin. A cell counts as relaxed if no force is over 0.15 eV/Å. A learned potential proposes how the ions follow a strain or a field, and directions in which it slides are pinned. That can leave one cell's modulus a fifth too high. The moduli are Voigt's averages, an upper bound. Neighbours are counted within 0.4 Å of the sum of their covalent radii but not across four-membered rings, and their means are over the atoms other than hydrogen. The mean bond length averages each kind of bond's median, and leaves out bonds to hydrogen. The formation energy is from the elements' crystals and molecules, whose runs had their own cutoff and k-meshes, with no correction. The electrons' responses are plain r²SCAN's. The spectrum is of independent electrons on a finer mesh, with the empty bands raised by HSE06's shift. The index is at 633 nm, from ε∞ in a finite field, with that spectrum's dispersion. A defect's absorption can pull a cell's index below √ε∞.", "check_against_measurements": {"summary": "Against measurements on deposited films, at their measured densities, this method's mean error, and its root-mean-square error in a change, were: Young's modulus 15% high and 31% (9 cases, and 4 with no value); index 31% high and 76% (10 cases, and 7 with no value); dielectric constant κ 4% low and 23% (13 cases, and 1 with no value). Over amorphous materials of all sorts, they were 1% high and 2% for 50 bond lengths, and 1% high and 13% for 53 coordination numbers. The index did no better than predicting no change. No formation energy or thermal conductivity was compared.", "properties": {"Young's modulus": {"bar": "missed, with an error in a change of 31%, against a bar of 22% and 143% for predicting no change", "least_change_taken_as_resolved": "37%"}, "dielectric constant κ": {"bar": "missed, with an error in a change of 23%, against a bar of 15% and 40% for predicting no change", "least_change_taken_as_resolved": "27%"}, "mean bond length": {"bar": "missed, with an error in a change of 2.7% among films, against a bar of 2% and 22% for predicting no change", "least_change_taken_as_resolved": "4%"}, "mean coordination number": {"bar": "missed, with an error in a change of 13% (15% among films), against a bar of 10% and 69% for predicting no change", "least_change_taken_as_resolved": "17%"}}, "failed": {"refractive index": "an error in a change of 76%, against a bar of 3.5% and 18% for predicting no change"}}, "atoms_in_the_cell": {"H": 34, "Si": 88}, "density_g_per_cm3": 2.238, "youngs_modulus_gpa": 94.424, "mean_coordination": 4.011, "mean_bond_length_angstrom": 2.315, "formation_energy_ev_per_atom": 0.203, "pressure_gpa": 5.596, "bulk_modulus_gpa": 72.23, "shear_modulus_gpa": 36.824, "failures": [], "structure_from_the_learned_potential": {"cubic_cell_side_angstrom": 12.296, "positions_angstrom": {"H": [[10.628, 0.435, 8.076], [7.969, 1.721, 3.254], [1.133, 0.192, 2.464], [5.589, 2.691, 5.315], [9.153, 9.517, 6.53], [10.189, 0.835, 3.97], [11.388, 4.515, 5.224], [1.913, 1.831, 3.744], [3.599, 3.295, 4.181], [9.817, 3.486, 5.715], [6.087, 5.154, 4.08], [9.851, 3.101, 3.8], [8.301, 10.814, 8.608], [11.974, 1.616, 4.472], [4.999, 0.474, 5.965], [10.618, 5.939, 4.236], [8.405, 1.924, 6.548], [0.943, 4.288, 6.628], [2.64, 5.577, 3.238], [1.834, 1.905, 6.429], [9.121, 12.121, 5.618], [11.384, 12.296, 5.704], [3.766, 12.238, 3.223], [5.237, 9.57, 4.28], [3.487, 11.207, 5.325], [2.95, 2.922, 1.959], [7.659, 3.487, 4.814], [10.872, 2.313, 6.639], [2.91, 4.568, 5.329], [3.153, 10.61, 2.803], [4.15, 0.429, 7.724], [3.054, 12.015, 1.07], [7.3, 9.524, 9.923], [8.722, 0.372, 9.998]], "Si": [[8.368, 11.396, 2.109], [4.723, 6.245, 0.877], [10.661, 5.617, 8.068], [0.036, 11.481, 2.427], [8.435, 6.533, 1.561], [6.314, 12.059, 1.304], [12.134, 5.822, 1.997], [1.367, 1.36, 7.747], [10.503, 9.598, 7.152], [5.611, 7.907, 8.024], [2.677, 2.611, 9.206], [5.529, 4.263, 1.681], [6.072, 0.211, 4.985], [0.242, 10.246, 0.514], [6.412, 0.907, 9.68], [5.691, 4.229, 10.331], [7.417, 9.358, 11.396], [12.185, 3.463, 1.824], [4.447, 11.015, 10.566], [0.111, 4.799, 9.338], [0.639, 2.566, 3.886], [0.561, 10.436, 9.407], [1.504, 11.378, 7.542], [7.184, 4.29, 7.519], [10.317, 8.919, 3.756], [11.22, 2.892, 9.869], [6.986, 7.866, 2.809], [11.543, 7.481, 7.012], [3.01, 2.103, 11.463], [1.475, 8.329, 9.512], [3.449, 10.495, 6.633], [10.347, 7.122, 5.091], [2.864, 8.347, 6.034], [6.788, 1.342, 11.98], [1.693, 8.306, 4.098], [8.389, 3.101, 3.599], [1.316, 6.066, 3.739], [6.11, 6.253, 11.316], [0.828, 11.778, 11.241], [9.238, 4.508, 6.587], [1.087, 6.735, 0.317], [1.515, 7.219, 7.508], [2.203, 4.881, 8.306], [4.258, 2.882, 2.936], [6.392, 6.52, 4.606], [3.723, 4.85, 6.538], [9.818, 11.912, 10.66], [5.019, 0.705, 2.992], [5.677, 10.123, 7.324], [10.484, 7.445, 1.995], [5.111, 2.907, 12.104], [5.057, 8.394, 1.68], [0.103, 6.774, 10.579], [2.975, 12.179, 11.888], [2.029, 8.817, 0.519], [5.52, 10.138, 0.154], [7.481, 6.578, 8.078], [10.287, 0.309, 2.595], [11.371, 1.714, 7.89], [4.635, 7.433, 10.037], [10.671, 8.952, 0.266], [10.61, 1.952, 0.992], [9.201, 3.878, 10.493], [8.133, 7.195, 11.684], [12.016, 11.005, 6.092], [0.045, 9.942, 4.1], [9.07, 10.578, 0.092], [9.081, 6.17, 9.742], [7.981, 0.541, 6.236], [10.564, 10.103, 9.363], [3.095, 9.158, 2.516], [7.415, 3.012, 9.353], [4.668, 6.932, 6.133], [7.83, 4.305, 1.762], [2.824, 5.353, 12.189], [0.562, 4.437, 5.201], [8.617, 2.834, 0.173], [3.249, 9.047, 10.83], [3.653, 5.347, 9.991], [11.484, 1.094, 11.319], [6.336, 10.203, 5.073], [8.137, 9.689, 3.65], [10.464, 8.022, 10.467], [5.322, 3.212, 6.692], [1.933, 3.383, 0.703], [8.319, 6.51, 5.906], [4.626, 1.689, 8.368], [7.204, 11.683, 8.122]]}}, "structure_relaxed_by_dft": {"cubic_cell_side_angstrom": 12.296, "positions_angstrom": {"H": [[10.628, 0.428, 8.091], [7.948, 1.712, 3.198], [1.103, 0.244, 2.338], [5.532, 2.647, 5.332], [9.133, 9.546, 6.514], [10.191, 0.84, 3.981], [11.398, 4.544, 5.134], [1.917, 1.803, 3.766], [3.548, 3.344, 4.15], [9.873, 3.502, 5.663], [6.119, 5.132, 4.071], [9.867, 3.088, 3.737], [8.314, 10.806, 8.581], [11.946, 1.614, 4.478], [5.004, 0.444, 5.996], [10.654, 6.002, 4.187], [8.451, 1.909, 6.54], [0.869, 4.293, 6.648], [2.711, 5.623, 3.245], [1.886, 1.908, 6.503], [9.107, 12.063, 5.62], [11.396, 0.038, 5.739], [3.707, 12.277, 3.278], [5.236, 9.566, 4.263], [3.487, 11.243, 5.321], [2.952, 2.88, 1.976], [7.665, 3.443, 4.829], [10.921, 2.328, 6.648], [2.872, 4.475, 5.358], [3.168, 10.626, 2.791], [4.132, 0.409, 7.718], [3.041, 11.954, 1.104], [7.295, 9.5, 9.909], [8.733, 0.399, 10.024]], "Si": [[8.357, 11.402, 2.124], [4.771, 6.282, 0.835], [10.659, 5.616, 8.059], [0.035, 11.495, 2.386], [8.465, 6.535, 1.588], [6.292, 12.04, 1.329], [12.171, 5.833, 2.02], [1.391, 1.342, 7.81], [10.486, 9.626, 7.147], [5.578, 7.86, 8.006], [2.672, 2.631, 9.263], [5.527, 4.296, 1.666], [6.067, 0.202, 4.998], [0.245, 10.243, 0.47], [6.386, 0.884, 9.695], [5.71, 4.221, 10.348], [7.403, 9.378, 11.391], [12.192, 3.47, 1.857], [4.429, 11.02, 10.536], [0.102, 4.821, 9.359], [0.647, 2.552, 3.916], [0.531, 10.424, 9.413], [1.513, 11.356, 7.554], [7.202, 4.219, 7.488], [10.334, 8.966, 3.765], [11.204, 2.917, 9.863], [6.998, 7.871, 2.809], [11.537, 7.508, 7.022], [3.016, 2.069, 11.503], [1.478, 8.344, 9.51], [3.457, 10.495, 6.613], [10.365, 7.158, 5.084], [2.867, 8.354, 6.023], [6.781, 1.31, 11.995], [1.677, 8.325, 4.103], [8.39, 3.083, 3.591], [1.37, 6.073, 3.752], [6.19, 6.265, 11.276], [0.82, 11.815, 11.222], [9.245, 4.494, 6.538], [1.092, 6.747, 0.318], [1.509, 7.248, 7.497], [2.16, 4.967, 8.301], [4.287, 2.909, 2.949], [6.389, 6.505, 4.598], [3.693, 4.81, 6.562], [9.831, 11.94, 10.689], [4.987, 0.695, 3.011], [5.678, 10.091, 7.33], [10.515, 7.466, 2.02], [5.117, 2.895, 12.122], [5.06, 8.407, 1.692], [0.084, 6.797, 10.582], [2.966, 12.147, 11.922], [2.057, 8.825, 0.51], [5.502, 10.134, 0.146], [7.447, 6.525, 8.03], [10.284, 0.311, 2.602], [11.386, 1.705, 7.906], [4.644, 7.396, 10.048], [10.663, 8.947, 0.265], [10.603, 1.965, 1.004], [9.161, 3.858, 10.488], [8.202, 7.242, 11.71], [12.019, 11.029, 6.098], [0.064, 9.997, 4.097], [9.063, 10.596, 0.099], [9.043, 6.105, 9.685], [7.988, 0.531, 6.233], [10.522, 10.121, 9.37], [3.093, 9.166, 2.528], [7.398, 2.972, 9.334], [4.636, 6.888, 6.102], [7.825, 4.316, 1.767], [2.858, 5.381, 12.18], [0.574, 4.455, 5.202], [8.596, 2.827, 0.18], [3.27, 9.027, 10.814], [3.646, 5.309, 9.974], [11.495, 1.134, 11.327], [6.339, 10.188, 5.07], [8.152, 9.692, 3.658], [10.401, 8.013, 10.462], [5.302, 3.184, 6.709], [1.97, 3.406, 0.747], [8.339, 6.51, 5.872], [4.589, 1.661, 8.4], [7.197, 11.672, 8.126]]}}, "run_times": ["melt and quenches on learned NEPs in LAMMPS, and an anneal on PET-MAD-S 1.6, 6 runs (121 to 122 atoms): 10,689 to 10,992 s each on 4 vCPUs (AMD EPYC).", "r²SCAN+rVV10 relaxation in VASP, 6 runs (121 to 122 atoms): 195 to 485 s each on 16 vCPUs (AMD EPYC).", "r²SCAN response to a field in VASP, 4 runs (121 to 122 atoms): 528 to 1,389 s each on 16 vCPUs (AMD EPYC, Intel Xeon).", "r²SCAN+rVV10 force constants in VASP, 4 runs (121 to 122 atoms): 376 to 593 s each on 16 vCPUs (AMD EPYC, Intel Xeon).", "r²SCAN+rVV10 elastic constants in VASP, 6 runs (121 to 122 atoms): 534 to 770 s each on 16 vCPUs (AMD EPYC, Intel Xeon).", "HSE06 levels in VASP, 4 runs (121 to 122 atoms): 48 to 82 s each on 16 vCPUs (AMD EPYC, Intel Xeon).", "r²SCAN optical spectrum in VASP, 4 runs (121 to 122 atoms): 264 to 502 s each on 16 vCPUs (AMD EPYC)."]}